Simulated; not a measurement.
{"formula": "BaTeO4", "space_group": "Pbcn", "property": "refractive index and optical absorption", "method": {"name": "r²SCAN by independent particles, moved to HSE06's gap, without excitons, local fields, phonons or spin–orbit coupling", "program": "dft", "known_error": "In our tests on 54 crystals with direct gaps over 1.2 eV, it missed the refractive index measured below the gap by 3% on average, while Abbe numbers were about a quarter too high, and absorption near the edge was often only half the measured."}, "notes": ["If p, d or f levels of Te form a band edge, spin–orbit coupling mixes them, which can brighten a weak or forbidden transition, though not one that parity forbids, and can shrink the spread between polarisations.", "The remaining notes are on the crystal's structure and ground state.", "The gap in r²SCAN is typically 20 to 30% too narrow, by our tests."], "values": {"refractive_index_at_long_wavelengths": 1.77, "electronic_permittivity": 3.15, "refractive_index_at_589_nm": 1.8, "refractive_index_at_589_nm_by_polarisation": {"along a": 1.79, "along b": 1.82, "along c": 1.8}, "birefringence_at_long_wavelengths": 0.026, "birefringence_at_589_nm": 0.029, "abbe_number": 41, "onset_of_direct_absorption_at_1_per_μm_eV": 5.02, "onset_above_band_gap_eV": 0.8, "onset_of_direct_absorption_at_10_per_μm_eV": 5.42, "direct_absorption_at_589_nm_per_μm": 0, "efficiency_of_an_ideal_solar_cell_0.5_μm_thick_by_direct_absorption_percent": 0.0}, "structure": {"cell": {"a": 5.976, "b": 13.658, "c": 5.066}, "sites": [["Ba", "4c", 0, 0.1638, 0.25], ["Te", "4c", 0, 0.433, 0.25], ["O", "8d", 0.1745, 0.4595, 0.5727], ["O", "8d", 0.2069, 0.3397, 0.1444]], "relaxed_in": "r²SCAN", "starting_structure": "a calculated one from the Alexandria database"}, "ground_state": {"method": "r²SCAN", "program": "dft", "energy_above_hull_meV_per_atom": 0, "magnetic_order": "none"}, "notes_on_the_results": {"notes": ["Every transition is moved up by 1.13 eV, which makes the least direct gap 4.22 eV, as in HSE06. That is also its band gap.", "The transition across r²SCAN's least direct gap, at Γ, is weak: its Kane energy 2|p|²/m is 0.17 eV, as a mean over polarisations (0.52 along a, 0.00 along b and 0.00 along c). The first transition at that point whose mean Kane energy is 1 eV or more lies 0.81 eV higher.", "Direct absorption that is under 1 per μm, but can still matter in a thick piece, begins at the least direct gap of 4.22 eV.", "Some polarisation reaches 1 per μm at 4.54 eV, and at 5.24 eV all of them do, a spread of 0.71 eV. By axis, it is first reached at 4.54 eV along a, 5.24 eV along b and 5.00 eV along c.", "Up to 11 eV, the mean ε₂, smoothed by 0.1 eV, has peaks of 2.2 at 6.0 eV, 4.1 at 9.5 eV and 4.9 at 10.4 eV.", "The onsets share the error of HSE06's gap. In our tests on crystals other than halides to which it gave 4 to 6 eV, HSE06 missed 14 measured band gaps by 0.4 eV on average, nearly always too narrow, and 28 edges of absorption by as much, either way."]}, "run_times": {"this_property": ["HSE06 single point with band energies (24 atoms, 18 k-points, bands at 6 k-points): 22 s on 16 vCPUs (AMD EPYC).", "r²SCAN single point with independent-particle optics (24 atoms, 40 k-points, 20-point k-mesh for the optics, 203 bands, k·p interpolation between the k-points): 91 s on 4 vCPUs (AMD EPYC).", "r²SCAN single point with independent-particle optics (24 atoms, 40 k-points, 1 k-point for the optics, 61 empty bands): 31 s on 4 vCPUs (AMD EPYC).", "Together these used 14 vCPU-minutes."]}}